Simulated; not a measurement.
{"formula": "C4H7N9", "space_group": "P2_1/c", "property": "orbital make-up of the electronic states", "method": {"name": "r²SCAN+rVV10, with Löwdin's projections of the states", "program": "our DFT code", "known_error": "In our tests on 61 crystals, our DFT code and VASP agreed within 0.05 eV on a centre and 1 point on a share nine times in ten, but another choice of orbitals often changes a share by 10 to 60% of itself, and typically moves a centre by 0.1 eV, or by 0.3 for an early metal's d and 0.7 for a metal's p."}, "notes": ["Our DFT code projects the states on free atoms' orbitals, made orthogonal by Löwdin's method, and our own script averages over energy, so counts and shares are approximate.", "A shell's centre is the mean energy of the middle 80% of its filled states, over all its element's atoms, and its marks are the means around their 10% and 90% points. Its count includes its share of the bonds, so a formally empty shell has one too.", "What a shell has below the lowest energy that is counted, as in the 2s bands of N, O and F, is left out, so its count can be short.", "Energies are from the valence-band top, and states are counted down to −12 eV. A shell may have gaps between its marks, so its centre is a mean and needn't be a level. Weight in a distant band can pull a mark far out, and the centre too.", "The shares of the highest filled and the lowest empty state are means over any states that are degenerate with them. Those within 0.3 eV can differ, since a flatter band nearby can outweigh that state.", "The rest of the states lies in shells that aren't named, such as most elements' outer s, or in no orbital, as between the atoms.", "The remaining notes are on the crystal's structure and ground state.", "In a crystal of molecules, the gap in r²SCAN+rVV10 was typically 35 to 45% narrower than by G₀W₀ in our tests."], "values": {"filled_shells": {"C 2p": {"electrons_per_atom": 2.6, "centre_eV": -5.8, "lower_mark_eV": -9.6, "upper_mark_eV": -2.7}, "H 1s": {"electrons_per_atom": 0.6, "centre_eV": -5.93, "lower_mark_eV": -10.0, "upper_mark_eV": -3.4}, "N 2p": {"electrons_per_atom": 3.1, "centre_eV": -4.64, "lower_mark_eV": -9.7, "upper_mark_eV": -1.4}}, "shares_within_0.3_eV_of_the_valence_band_top_percent": {"N 2p": 91, "C 2p": 5, "H 1s": 2, "the rest": 1}, "shares_within_0.3_eV_of_the_conduction_band_bottom_percent": {"N 2p": 91, "H 1s": 4, "C 2p": 1, "the rest": 4}, "shares_of_the_highest_filled_state_percent": {"N 2p": 91, "C 2p": 5, "H 1s": 2, "the rest": 2}, "shares_of_the_lowest_empty_state_percent": {"N 2p": 89, "H 1s": 5, "C 2p": 1, "the rest": 6}}, "structure": {"cell": {"a": 10.015, "b": 11.226, "c": 6.576, "beta": 91.1}, "sites": [["C", "4e", 0.008, 0.119, 0.2595], ["C", "4e", 0.2548, 0.1727, 0.8616], ["C", "4e", 0.3054, 0.5716, 0.9278], ["C", "4e", 0.4857, 0.1877, 0.9787], ["H", "4e", -0.0112, 0.0801, 0.4076], ["H", "4e", 0.0565, 0.0544, 0.1624], ["H", "4e", 0.0848, 0.6496, 0.311], ["H", "4e", 0.2185, 0.5857, 0.8291], ["H", "4e", 0.2744, 0.5402, 0.0767], ["H", "4e", 0.3734, 0.5069, 0.863], ["H", "4e", 0.3797, 0.0345, 0.9308], ["N", "4e", 0.0518, 0.1688, 0.7623], ["N", "4e", 0.0941, 0.2214, 0.2868], ["N", "4e", 0.1532, 0.099, 0.8084], ["N", "4e", 0.2213, 0.2126, 0.35], ["N", "4e", 0.3135, 0.7128, 0.4156], ["N", "4e", 0.3748, 0.1263, 0.9212], ["N", "4e", 0.373, 0.6851, 0.9495], ["N", "4e", 0.4019, 0.6296, 0.46], ["N", "4e", 0.5009, 0.1944, 0.4826]], "relaxed_in": "r²SCAN+rVV10", "starting_structure": "a measured one from the Crystallography Open Database"}, "ground_state": {"method": "r²SCAN+rVV10", "program": "our DFT code", "energy_above_hull_meV_per_atom": 287, "magnetic_order": "none"}, "notes_on_the_results": {"notes": ["The remaining notes are on the crystal's structure and ground state.", "Its volume ends 6% smaller than in the measured structure from which it began. The calculation leaves out thermal and zero-point expansion."]}, "run_times": {"this_property": ["Our DFT code, r²SCAN+rVV10 single point with density of states (80 atoms, 36 k-points, 270-point k-mesh for the density of states): 83 s on 16 vCPUs (AMD EPYC)."]}}